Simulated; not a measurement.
{"formula": "CsPuP2S7", "space_group": "P2_1/c", "property": "relaxed structure and formation energy", "method": {"name": "r²SCAN+rVV10", "program": "dft", "known_error": "On compounds of Pa to Cm in our tests, with or without rVV10, it missed over 50 measured formation enthalpies by 0.07 to 0.08 eV per atom and 147 volumes by 2.2% on average."}, "notes": ["The values with spin–orbit coupling rest on a further run, with no atom moved and the spins started along c. All the others leave it out. With Pa to Cm we haven't tested the coupling's effect on the formation energy against measurement, and it can differ much between functionals and between programs.", "The hull is built from a list of measured and predicted phases of these elements, in the same method. Most of those were relaxed by a learned potential and then loosely by DFT, which in a few left the potential's cell as it was.", "In our tests the cohesive energies of Th to Cm missed by up to 1 eV per atom.", "The density takes Pu's mass number as 244.", "A label such as P1 counts that element's sites, in the structure's order.", "Our list of phases has no other structure of this formula, so none was compared.", "A partly filled 5f shell has several states in r²SCAN, and a calculation can end in one that is up to 0.1 eV per atom above the lowest, with another gap and another ranking of the magnetic orders.", "The moments on plutonium are the spins alone, without the orbital moment, which opposes the spin and is usually as large or larger. The real moments on plutonium, and their order, may be quite different, or they may vanish. With five 5f electrons plutonium's real moment is about 1 μB at most, and with six it is zero, so a larger spin here doesn't mean a larger real moment.", "Plutonium has no stable isotope, so this crystal is radioactive.", "With spin–orbit coupling a gap in r²SCAN+rVV10 is usually too narrow, so it needn't be nearer the real one than the gap without.", "r²SCAN+rVV10 can choose the wrong magnetic order, or give one to a crystal that really has none."], "caution": "Some of these results are doubtful; see the notes after them.", "values": {"formation_energy_eV_per_atom": -1.028, "energy_above_hull_meV_per_atom": 0, "cohesive_energy_eV_per_atom": 4.04, "band_gap_eV": 0.92, "gap_is_direct": false, "least_direct_gap_eV": 0.94, "density_g_per_cm3": 3.86, "volume_Å3_per_atom": 25.97, "magnetic_order": "ferromagnetic", "kind_of_order_is_decided_in_this_method": false, "net_moment_μB_per_formula_unit": 5.0, "formation_energy_with_spin_orbit_eV_per_atom": -1.018, "band_gap_with_spin_orbit_eV": 0.81, "dimensions_of_bonding": 3, "is_polar": false, "nearest_neighbours_Å": {"P–S": 2.01, "Pu–S": 2.87, "Cs–S": 3.46}, "neighbours": {"Cs": "9 S at 3.46 to 3.94 Å [2 more S at 4.61 to 4.64 Å]", "Pu": "8 S at 2.87 to 3.03 Å", "P1 and P2": "4 S at 2.01 to 2.13 Å", "S1, S2, S3 and S5": "1 P at 2.01 to 2.03 Å, 1 Pu at 2.87 to 2.96 Å and 2 Cs at 3.46 to 3.94 Å", "S4": "2 P at 2.13 Å (110° apart) and 1 Cs at 3.57 Å", "S6 and S7": "1 P at 2.03 Å and 2 Pu at 2.94 to 3.03 Å"}, "shortest_distances_of_other_pairs_Å": {"Cs–P": 4.26}, "lowest_mixture_of_other_formulas": [{"formula": "PuPS4", "space_group": "P2_1/c", "share_of_atoms": 0.545, "formation_energy_eV_per_atom": -1.097, "structure_is_by_analogy": true}, {"formula": "Cs2P2S6", "space_group": "Immm", "share_of_atoms": 0.455, "formation_energy_eV_per_atom": -0.851, "structure_is_from": "the Materials Project"}], "energy_above_that_mixture_meV_per_atom": -43}, "measured": ["Measured at an unlisted temperature: a = 10.103 Å, b = 12.541 Å, c = 9.031 Å and β = 91.01° (Hess et al., Journal of the American Chemical Society 124, 1327, 2002; COD 4124502). The relaxed volume is 0.1% smaller. In the measured cell, the relaxed fractional coordinates put every atom within 0.06 Å of its measured place.", "Measured: volume 26.00 Å³/atom (diffraction)."], "structure": {"cell": {"a": 10.141, "b": 12.497, "c": 9.018, "beta": 91.17}, "sites": [["Cs", "4e", 0.0978, 0.1997, 0.1351], ["Pu", "4e", 0.3654, 0.6405, 0.6057], ["P", "4e", 0.2409, 0.6037, 0.9749], ["P", "4e", 0.3208, 0.0357, 0.8005], ["S", "4e", 0.1454, 0.5617, 0.786], ["S", "4e", 0.1543, 0.7071, 0.1127], ["S", "4e", 0.1768, 0.5258, 0.4252], ["S", "4e", 0.2602, 0.0509, 0.5736], ["S", "4e", 0.3577, 0.1906, 0.8537], ["S", "4e", 0.4185, 0.6671, 0.9252], ["S", "4e", 0.4835, 0.5581, 0.3213]], "relaxed_in": "r²SCAN+rVV10", "before_relaxation": {"source": "a measured one from the Crystallography Open Database", "space_group": "P2_1/c", "cell": {"a": 10.103, "b": 12.541, "c": 9.031, "beta": 91.01}, "sites": [["Cs", "4e", 0.1022, 0.1977, 0.1339], ["Pu", "4e", 0.3642, 0.6427, 0.6048], ["P", "4e", 0.2387, 0.6043, 0.9757], ["P", "4e", 0.3235, 0.0325, 0.7989], ["S", "4e", 0.1427, 0.5624, 0.7886], ["S", "4e", 0.1502, 0.7059, 0.1132], ["S", "4e", 0.1783, 0.5291, 0.4221], ["S", "4e", 0.2629, 0.0491, 0.5735], ["S", "4e", 0.3578, 0.1873, 0.8533], ["S", "4e", 0.4164, 0.6693, 0.925], ["S", "4e", 0.4876, 0.5596, 0.3199]]}}, "notes_on_the_results": {"notes": ["DFT reaches this structure both by itself and after a learned potential has taken the relaxation's first steps. No distortion of lower symmetry was looked for, except any that an order of spins or orbitals brings, so the crystal may be unstable against one.", "Through its 8 S, Pu shares edges with 1 Pu and 4 P, and corners with 2 Pu. Through its 4 S, each P shares edges with 2 Pu, and a corner with 1 P (P–S–P 110°). That count leaves out Cs.", "The formation energy is relative to bcc Cs, distorted δ-Pu (not its usual form, antiferromagnetic in r²SCAN+rVV10, unlike the real metal), black P (measured enthalpies usually start from red P or else from white P, which lies higher) and orthorhombic S₈.", "The relaxed crystal is itself among the listed phases, one from the Materials Project, and the Materials Project or the COD lists a sample in its space group.", "The magnetic order is undecided, since the lowest states are too close to rank with confidence.", "The band gap is indirect, from the zone-boundary point k = (0.5, 0, 0) to a point near k = (0.5, 0, −0.42). At their nearest, the two edges' k-points lie 0.29 Å⁻¹ apart. Both edges of the gap belong to the majority spin. The least direct gap within one spin lies at a point near k = (0.5, 0, −0.17). r²SCAN puts the filled 5f levels of plutonium too high and the empty ones too low, so the real gap may be much wider than r²SCAN's. Here k is in the reciprocal axes of the conventional cell.", "Its band edges weren't searched for again with spin–orbit coupling, so its gap with that may be too wide."]}, "run_times": {"relaxation_and_ground_state": ["The learned potential PET-OMat, first guess at the structure, which DFT may not use (44 atoms): 14 s on 4 vCPUs (AMD EPYC).", "r²SCAN+rVV10 single point, 21 runs (spin-polarised): from 62 s (44 atoms, 12 k-points, light settings) to 15 min (44 atoms, 32 k-points) on 16 vCPUs (AMD EPYC), summing to 65 min.", "r²SCAN+rVV10 relaxation, 2 runs (44 atoms, spin-polarised): 7.4 min (12 k-points, 6 steps) and 23 min (24 k-points, 12 steps) on 16 vCPUs (AMD EPYC).", "r²SCAN+rVV10 single point with band energies, 3 runs (44 atoms, spin-polarised): from 2.6 min (12 k-points, bands at 20 k-points) to 6.3 min (32 k-points, bands at 56 k-points) on 16 vCPUs (AMD EPYC), summing to 14 min.", "r²SCAN+rVV10+SOC single point with band energies (44 atoms, 12 k-points, bands at 20 k-points): 31 min on 16 vCPUs (AMD EPYC).", "Together these used 37 vCPU-hours."]}}